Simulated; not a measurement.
{"formula": "TiNiBi", "space_group": "Pmma", "property": "relaxed structure and formation energy", "method": {"name": "r²SCAN+rVV10", "program": "our DFT code", "known_error": "On layered crystals in our tests, it missed measured formation enthalpies by 0.08 eV per atom and volumes by 1.9% on average. Its competing phases and elements may have used any of our builds. Put on one zero, their energies agreed within 0.13 meV per atom in nine of ten, but about one magnetic run in fifty ended in another state."}, "notes": ["A learned potential took the relaxation's first steps, and DFT finished it. No distortion of lower symmetry was looked for, except any that an order of spins or orbitals brings, so the crystal may be unstable against one.", "The values with spin–orbit coupling rest on a further run, with no atom moved. All the others leave it out. In our tests on six compounds, our DFT code and VASP differed by 0.01 eV per atom on average in the coupling's effect on the formation energy.", "The hull is built from a list of measured and predicted phases of these elements, in the same method. Most of those were relaxed by a learned potential and then loosely by DFT, which in a few left the potential's cell as it was.", "In our tests the cohesive energies of 22 transition metals missed by 0.4 eV per atom on average, and a compound carries its elements' errors in proportion.", "Without spin–orbit coupling, which lowers free atoms of Tl, Pb, Bi and Po, the cohesive energy is too high.", "The states at the Fermi level are averaged over about 0.1 eV."], "caution": "Some of these results are doubtful; see the notes after them.", "structure": {"cell": {"a": 3.868, "b": 3.11, "c": 9.953}, "sites": [["Ti", "2e", 0.25, 0, 0.1318], ["Ni", "2f", 0.25, 0.5, 0.9308], ["Bi", "2f", 0.25, 0.5, 0.665]], "relaxed_in": "r²SCAN+rVV10", "before_relaxation": {"source": "a calculated one from the Alexandria database", "space_group": "Pmma", "cell": {"a": 3.845, "b": 3.183, "c": 10.158}, "sites": [["Ti", "2e", 0.25, 0, 0.1302], ["Ni", "2f", 0.25, 0.5, 0.9297], ["Bi", "2f", 0.25, 0.5, 0.6654]]}}, "values": {"formation_energy_eV_per_atom": -0.282, "energy_above_hull_meV_per_atom": 55, "cohesive_energy_eV_per_atom": 4.41, "band_gap_eV": 0.0, "states_at_fermi_level_per_eV_per_atom": 0.57, "unenhanced_sommerfeld_coefficient_mJ_per_K2_per_mol_of_atoms": 1.35, "density_g_per_cm3": 8.75, "volume_Å3_per_atom": 19.96, "magnetic_order": "none", "formation_energy_with_spin_orbit_eV_per_atom": -0.267, "band_gap_with_spin_orbit_eV": 0.0, "states_at_fermi_level_with_spin_orbit_per_eV_per_atom": 0.52, "dimensions_of_bonding": 2, "is_polar": false, "nearest_neighbours_Å": {"Ni–Ni": 2.37, "Ti–Ni": 2.53, "Ni–Bi": 2.65}, "neighbours": {"Ti": "6 Ni (2 at 2.53 and 4 at 2.56 Å), 4 Ti (2 at 3.11 and 2 at 3.26 Å) and 4 Bi at 3.20 Å", "Ni": "2 Ni at 2.37 Å, 6 Ti (2 at 2.53 and 4 at 2.56 Å) and 1 Bi at 2.65 Å", "Bi": "1 Ni at 2.65 Å, 2 Bi at 3.11 Å and 4 Ti at 3.20 Å"}, "lowest_mixture_of_other_formulas": [{"formula": "TiNi3", "space_group": "P6_3/mmc", "share_of_atoms": 0.444, "formation_energy_eV_per_atom": -0.47, "structure_is_from": "the Materials Project"}, {"formula": "TiBi2", "space_group": "I4/mcm", "share_of_atoms": 0.286, "formation_energy_eV_per_atom": -0.205, "structure_is_by_analogy": true}, {"formula": "Ti8Bi9", "space_group": "P4/nmm", "share_of_atoms": 0.27, "formation_energy_eV_per_atom": -0.258, "structure_is_from": "the Materials Project"}], "energy_above_that_mixture_meV_per_atom": 55}, "notes_on_the_results": {"notes": ["In a separate calculation of its elastic constants at 0 K, a strain lowered the structure's energy, so it came out mechanically unstable. These values are for it undistorted.", "The strongest bonds, judged by their lengths, form layers, and the shortest contact between those is Bi–Bi at 3.81 Å.", "The formation energy is relative to ω-Ti (lower in r²SCAN+rVV10 than its usual form), ferromagnetic fcc Ni and rhombohedral Bi.", "Learned potentials relaxed some other structures of this formula and put them higher, and DFT didn't calculate them. The nearest is in space group F-43m, and is estimated to lie about 65 meV per atom higher.", "The relaxed crystal is itself among the listed phases, one from Alexandria.", "No lower state came from starting with parallel or opposed spins."]}, "run_times": {"relaxation_and_ground_state": ["The learned potential PET-OMat, first guess at the structure, which DFT may not use (6 atoms): 9 s on 4 vCPUs (AMD EPYC).", "Our DFT code, r²SCAN+rVV10 single point, 9 runs (6 atoms): from 8 s (270 k-points, light settings) to 26 s (270 k-points, spin-polarised, light settings) on 4 vCPUs (AMD EPYC), summing to 1.9 min.", "Our DFT code, r²SCAN+rVV10 single point, 4 runs (12 atoms, 144 k-points, spin-polarised, light settings): 8 to 11 s each on 16 vCPUs (AMD EPYC), summing to 39 s.", "Our DFT code, r²SCAN+rVV10 relaxation, 2 runs (6 atoms): 10 s (324 k-points, 7 steps) and 15 s (728 k-points, 5 steps) on 16 vCPUs (AMD EPYC).", "Our DFT code, r²SCAN+rVV10 single point with band energies (6 atoms, 378 k-points, bands at 324 k-points): 8 s on 16 vCPUs (AMD EPYC).", "Our DFT code, r²SCAN+rVV10 single point with density of states (6 atoms, 192 k-points, 1,536-point k-mesh for the density of states): 8 s on 16 vCPUs (AMD EPYC).", "Our DFT code, r²SCAN+rVV10+SOC single point with density of states (6 atoms, 192 k-points, 1,536-point k-mesh for the density of states): 22 s on 16 vCPUs (AMD EPYC).", "Together these used 35 vCPU-minutes."]}}